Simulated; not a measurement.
{"material": "amorphous La₀.₈Be₀.₂O₁.₄ on GaN", "family": "amorphous insulators on GaN and silicon carbide", "design": {"channel": "GaN", "host": "La", "guest": "Be", "share": 0.2, "nitrogen": 0}, "what": "one periodic stack of amorphous La₀.₈Be₀.₂O₁.₄ and GaN(0001), with two interfaces", "formula": "Be9Ga120La36H18N120O72", "method": "Quenched from the melt with the learned potential PET-MAD, and partly relaxed in r²SCAN with the channel's inner planes held. The barriers use this stack's line-up, HSE06 edges for the channel, and dielectric-dependent PBE0 edges for the vibrating glass. The channel is two mirrored halves, whose backs are capped with hydrogen and face each other across a gap.", "check_against_measurements": {"summary": "Barriers for holes were compared with 18 photoemission values from three groups, mostly of simple oxides on GaN. A change of insulator within one group's values was 0.63 eV off, against 1.03 eV for predicting no change, but among the metal oxides alone it was hardly better than predicting no change. Barriers for electrons failed the same check (1.6 eV off, no better than no change), and oxynitrides, the interface's own dipole and the other properties are unchecked.", "properties": {"barrier for holes": {"bar": "missed, with an error in a change of 0.63 eV, where 0.5 was allowed and predicting no change gives 1.03", "least_change_taken_as_resolved": "0.65 eV"}}, "failed": {"barrier for electrons": "an error in a change of 1.63 eV, against a bar of 0.50 and 1.60 for predicting no change"}}, "known_limit": "Against 12 measured cases on GaN and SiC, ten of this method's conduction edges were within about 0.8 eV, as often high as low. MgO's was about 3 eV too low, and that of an oxide of Al and Ti 1.5 eV too high. So a change in the barrier for electrons between insulators was no better than predicting none.", "caveats": ["By our own rule, a cell is partly crystallised if its cations' strongest Bragg peak is over half a perfect crystal's. Glassy ones have 0.15 to 0.4 of it, and some lie between.", "The hybrid's gaps of these glasses can miss those of real films by about 2 eV either way. Silica's is 9.9 eV against a measured 8.9 (Afanas'ev and Stesmans, 2000), and MgO's barriers on GaN are 2.3 eV for holes and 0.1 for electrons, against a measured 1.2 and 2.8 (Supardan and colleagues, 2019)."], "against_photoemission": "This very pair wasn't compared. In the check's La₂O₃ on GaN, the barrier for holes is 0.97 eV below one group's measured value. This design may miss by another amount.", "quench_ps": 14.1, "partly_crystallised": false, "strongest_bragg_peak_of_the_cations": 0.22, "barriers_ev": {"electrons": 1.492, "holes": 0.589}, "r2scan_gap_at_one_k_point_ev": 2.414, "largest_force_left_ev_angstrom": 0.588, "structure_from_learned_potential": {"lattice_angstrom": [[9.567, 5.524, 0.0], [-9.567, 5.524, 0.0], [0.0, 0.0, 48.021]], "sites_fractional": [["Ga", 0.0023, 0.4983, 0.5867], ["Ga", 0.1647, 0.8307, 0.5843], ["Ga", 0.9966, 0.9995, 0.5818], ["Ga", 0.1725, 0.332, 0.5816], ["Ga", 0.3363, 0.6622, 0.5814], ["Ga", 0.3334, 0.165, 0.5766], ["Ga", 0.4984, 0.4993, 0.5879], ["Ga", 0.6653, 0.8339, 0.5828], ["Ga", 0.4923, 0.9903, 0.5852], ["Ga", 0.6641, 0.3225, 0.5878], ["Ga", 0.8302, 0.667, 0.5874], ["Ga", 0.829, 0.1595, 0.5834], ["N", 0.166, 0.6639, 0.5714], ["N", 0.3306, 0.9967, 0.5703], ["N", 0.1661, 0.1626, 0.5691], ["N", 0.3379, 0.4966, 0.569], ["N", 0.499, 0.8317, 0.5696], ["N", 0.5026, 0.3338, 0.5729], ["N", 0.6641, 0.663, 0.5724], ["N", 0.8314, 0.998, 0.5687], ["N", 0.6611, 0.1593, 0.5716], ["N", 0.8312, 0.4967, 0.5741], ["N", 0.9967, 0.8297, 0.5715], ["N", 0.9996, 0.3301, 0.572], ["Ga", 0.166, 0.6656, 0.5304], ["Ga", 0.3332, 0.9976, 0.5292], ["Ga", 0.1652, 0.1661, 0.5284], ["Ga", 0.3351, 0.5, 0.5294], ["Ga", 0.5005, 0.8337, 0.5296], ["Ga", 0.5032, 0.3366, 0.5304], ["Ga", 0.6665, 0.6659, 0.5311], ["Ga", 0.8326, 0.9999, 0.5291], ["Ga", 0.6657, 0.1658, 0.5307], ["Ga", 0.8333, 0.5, 0.5319], ["Ga", 0.9989, 0.8318, 0.5305], ["Ga", 0.9994, 0.3334, 0.5305], ["N", 0.0, 0.5, 0.5169], ["N", 0.1667, 0.8333, 0.5169], ["N", 0.0, 0.0, 0.5169], ["N", 0.1667, 0.3333, 0.5169], ["N", 0.3333, 0.6667, 0.5169], ["N", 0.3333, 0.1667, 0.5169], ["N", 0.5, 0.5, 0.5169], ["N", 0.6667, 0.8333, 0.5169], ["N", 0.5, 0.0, 0.5169], ["N", 0.6667, 0.3333, 0.5169], ["N", 0.8333, 0.6667, 0.5169], ["N", 0.8333, 0.1667, 0.5169], ["Ga", 0.0, 0.5, 0.4761], ["Ga", 0.1667, 0.8333, 0.4761], ["Ga", 0.0, 0.0, 0.4761], ["Ga", 0.1667, 0.3333, 0.4761], ["Ga", 0.3333, 0.6667, 0.4761], ["Ga", 0.3333, 0.1667, 0.4761], ["Ga", 0.5, 0.5, 0.4761], ["Ga", 0.6667, 0.8333, 0.4761], ["Ga", 0.5, 0.0, 0.4761], ["Ga", 0.6667, 0.3333, 0.4761], ["Ga", 0.8333, 0.6667, 0.4761], ["Ga", 0.8333, 0.1667, 0.4761], ["N", 0.1667, 0.6667, 0.4628], ["N", 0.3333, 1.0, 0.4628], ["N", 0.1667, 0.1667, 0.4628], ["N", 0.3333, 0.5, 0.4628], ["N", 0.5, 0.8333, 0.4628], ["N", 0.5, 0.3333, 0.4628], ["N", 0.6667, 0.6667, 0.4628], ["N", 0.8333, 1.0, 0.4628], ["N", 0.6667, 0.1667, 0.4628], ["N", 0.8333, 0.5, 0.4628], ["N", 0.0, 0.8333, 0.4628], ["N", 1.0, 0.3333, 0.4628], ["Ga", 0.1667, 0.6667, 0.422], ["Ga", 0.3333, 1.0, 0.422], ["Ga", 0.1667, 0.1667, 0.422], ["Ga", 0.3333, 0.5, 0.422], ["Ga", 0.5, 0.8333, 0.422], ["Ga", 0.5, 0.3333, 0.422], ["Ga", 0.6667, 0.6667, 0.422], ["Ga", 0.8333, 1.0, 0.422], ["Ga", 0.6667, 0.1667, 0.422], ["Ga", 0.8333, 0.5, 0.422], ["Ga", 0.0, 0.8333, 0.422], ["Ga", 1.0, 0.3333, 0.422], ["N", 0.0, 0.5, 0.4087], ["N", 0.1667, 0.8333, 0.4087], ["N", 0.0, 0.0, 0.4087], ["N", 0.1667, 0.3333, 0.4087], ["N", 0.3333, 0.6667, 0.4087], ["N", 0.3333, 0.1667, 0.4087], ["N", 0.5, 0.5, 0.4087], ["N", 0.6667, 0.8333, 0.4087], ["N", 0.5, 0.0, 0.4087], ["N", 0.6667, 0.3333, 0.4087], ["N", 0.8333, 0.6667, 0.4087], ["N", 0.8333, 0.1667, 0.4087], ["Ga", 0.0, 0.5, 0.3679], ["Ga", 0.1667, 0.8333, 0.3679], ["Ga", 0.0, 0.0, 0.3679], ["Ga", 0.1667, 0.3333, 0.3679], ["Ga", 0.3333, 0.6667, 0.3679], ["Ga", 0.3333, 0.1667, 0.3679], ["Ga", 0.5, 0.5, 0.3679], ["Ga", 0.6667, 0.8333, 0.3679], ["Ga", 0.5, 0.0, 0.3679], ["Ga", 0.6667, 0.3333, 0.3679], ["Ga", 0.8333, 0.6667, 0.3679], ["Ga", 0.8333, 0.1667, 0.3679], ["N", 0.1667, 0.6667, 0.3546], ["N", 0.3333, 1.0, 0.3546], ["N", 0.1667, 0.1667, 0.3546], ["N", 0.3333, 0.5, 0.3546], ["N", 0.5, 0.8333, 0.3546], ["N", 0.5, 0.3333, 0.3546], ["N", 0.6667, 0.6667, 0.3546], ["N", 0.8333, 1.0, 0.3546], ["N", 0.6667, 0.1667, 0.3546], ["N", 0.8333, 0.5, 0.3546], ["N", 0.0, 0.8333, 0.3546], ["N", 1.0, 0.3333, 0.3546], ["H", 0.3333, 1.0, 0.3334], ["H", 0.1667, 0.1667, 0.3334], ["H", 0.3333, 0.5, 0.3334], ["H", 0.5, 0.8333, 0.3334], ["H", 0.6667, 0.6667, 0.3334], ["H", 0.6667, 0.1667, 0.3334], ["H", 0.8333, 0.5, 0.3334], ["H", 0.0, 0.8333, 0.3334], ["H", 1.0, 0.3333, 0.3334], ["Ga", 0.0025, 0.5041, 0.9967], ["Ga", 0.1616, 0.8525, 0.0008], ["Ga", 0.0158, 0.9992, 0.0041], ["Ga", 0.1697, 0.3299, 0.9989], ["Ga", 0.3345, 0.6704, 0.007], ["Ga", 0.3275, 0.1622, 0.0084], ["Ga", 0.5016, 0.5014, 0.0003], ["Ga", 0.6754, 0.8386, 0.9974], ["Ga", 0.4959, 0.9968, 0.9974], ["Ga", 0.6652, 0.3287, 0.9986], ["Ga", 0.8312, 0.6671, 0.9994], ["Ga", 0.8411, 0.1724, 0.9989], ["N", 0.1683, 0.6787, 0.0107], ["N", 0.3369, 0.0001, 0.015], ["N", 0.168, 0.1715, 0.0171], ["N", 0.3325, 0.501, 0.0132], ["N", 0.5058, 0.8357, 0.0127], ["N", 0.4983, 0.3317, 0.0136], ["N", 0.6656, 0.6689, 0.0129], ["N", 0.8437, 0.0035, 0.0118], ["N", 0.6661, 0.1616, 0.012], ["N", 0.8329, 0.498, 0.0118], ["N", 0.9915, 0.824, 0.0169], ["N", 0.0075, 0.341, 0.0124], ["Ga", 0.1641, 0.6673, 0.054], ["Ga", 0.3344, 0.9982, 0.0555], ["Ga", 0.1656, 0.1677, 0.0567], ["Ga", 0.333, 0.498, 0.0546], ["Ga", 0.5034, 0.836, 0.0542], ["Ga", 0.5022, 0.3349, 0.0548], ["Ga", 0.6676, 0.668, 0.0536], ["Ga", 0.834, 0.0006, 0.0535], ["Ga", 0.6667, 0.1662, 0.0531], ["Ga", 0.8335, 0.5, 0.053], ["Ga", 0.9982, 0.8313, 0.056], ["Ga", 0.0008, 0.3345, 0.0532], ["N", 0.0, 0.5, 0.0674], ["N", 0.1667, 0.8333, 0.0674], ["N", 0.0, 0.0, 0.0674], ["N", 0.1667, 0.3333, 0.0674], ["N", 0.3333, 0.6667, 0.0674], ["N", 0.3333, 0.1667, 0.0674], ["N", 0.5, 0.5, 0.0674], ["N", 0.6667, 0.8333, 0.0674], ["N", 0.5, 0.0, 0.0674], ["N", 0.6667, 0.3333, 0.0674], ["N", 0.8333, 0.6667, 0.0674], ["N", 0.8333, 0.1667, 0.0674], ["Ga", 0.0, 0.5, 0.1082], ["Ga", 0.1667, 0.8333, 0.1082], ["Ga", 0.0, 0.0, 0.1082], ["Ga", 0.1667, 0.3333, 0.1082], ["Ga", 0.3333, 0.6667, 0.1082], ["Ga", 0.3333, 0.1667, 0.1082], ["Ga", 0.5, 0.5, 0.1082], ["Ga", 0.6667, 0.8333, 0.1082], ["Ga", 0.5, 0.0, 0.1082], ["Ga", 0.6667, 0.3333, 0.1082], ["Ga", 0.8333, 0.6667, 0.1082], ["Ga", 0.8333, 0.1667, 0.1082], ["N", 0.1667, 0.6667, 0.1215], ["N", 0.3333, 1.0, 0.1215], ["N", 0.1667, 0.1667, 0.1215], ["N", 0.3333, 0.5, 0.1215], ["N", 0.5, 0.8333, 0.1215], ["N", 0.5, 0.3333, 0.1215], ["N", 0.6667, 0.6667, 0.1215], ["N", 0.8333, 1.0, 0.1215], ["N", 0.6667, 0.1667, 0.1215], ["N", 0.8333, 0.5, 0.1215], ["N", 0.0, 0.8333, 0.1215], ["N", 1.0, 0.3333, 0.1215], ["Ga", 0.1667, 0.6667, 0.1623], ["Ga", 0.3333, 1.0, 0.1623], ["Ga", 0.1667, 0.1667, 0.1623], ["Ga", 0.3333, 0.5, 0.1623], ["Ga", 0.5, 0.8333, 0.1623], ["Ga", 0.5, 0.3333, 0.1623], ["Ga", 0.6667, 0.6667, 0.1623], ["Ga", 0.8333, 1.0, 0.1623], ["Ga", 0.6667, 0.1667, 0.1623], ["Ga", 0.8333, 0.5, 0.1623], ["Ga", 0.0, 0.8333, 0.1623], ["Ga", 1.0, 0.3333, 0.1623], ["N", 0.0, 0.5, 0.1756], ["N", 0.1667, 0.8333, 0.1756], ["N", 0.0, 0.0, 0.1756], ["N", 0.1667, 0.3333, 0.1756], ["N", 0.3333, 0.6667, 0.1756], ["N", 0.3333, 0.1667, 0.1756], ["N", 0.5, 0.5, 0.1756], ["N", 0.6667, 0.8333, 0.1756], ["N", 0.5, 0.0, 0.1756], ["N", 0.6667, 0.3333, 0.1756], ["N", 0.8333, 0.6667, 0.1756], ["N", 0.8333, 0.1667, 0.1756], ["Ga", 0.0, 0.5, 0.2163], ["Ga", 0.1667, 0.8333, 0.2163], ["Ga", 0.0, 0.0, 0.2163], ["Ga", 0.1667, 0.3333, 0.2163], ["Ga", 0.3333, 0.6667, 0.2163], ["Ga", 0.3333, 0.1667, 0.2163], ["Ga", 0.5, 0.5, 0.2163], ["Ga", 0.6667, 0.8333, 0.2163], ["Ga", 0.5, 0.0, 0.2163], ["Ga", 0.6667, 0.3333, 0.2163], ["Ga", 0.8333, 0.6667, 0.2163], ["Ga", 0.8333, 0.1667, 0.2163], ["N", 0.1667, 0.6667, 0.2297], ["N", 0.3333, 1.0, 0.2297], ["N", 0.1667, 0.1667, 0.2297], ["N", 0.3333, 0.5, 0.2297], ["N", 0.5, 0.8333, 0.2297], ["N", 0.5, 0.3333, 0.2297], ["N", 0.6667, 0.6667, 0.2297], ["N", 0.8333, 1.0, 0.2297], ["N", 0.6667, 0.1667, 0.2297], ["N", 0.8333, 0.5, 0.2297], ["N", 0.0, 0.8333, 0.2297], ["N", 1.0, 0.3333, 0.2297], ["H", 0.3333, 1.0, 0.2509], ["H", 0.1667, 0.1667, 0.2509], ["H", 0.3333, 0.5, 0.2509], ["H", 0.5, 0.8333, 0.2509], ["H", 0.6667, 0.6667, 0.2509], ["H", 0.6667, 0.1667, 0.2509], ["H", 0.8333, 0.5, 0.2509], ["H", 0.0, 0.8333, 0.2509], ["H", 1.0, 0.3333, 0.2509], ["Be", 0.3296, 0.4919, 0.6306], ["La", 0.6107, 0.7172, 0.6564], ["La", 0.3251, 0.5342, 0.871], ["O", 0.0298, 0.6913, 0.6737], ["La", 0.7533, 0.6969, 0.8618], ["O", 0.7576, 0.0661, 0.7259], ["La", 0.9094, 0.9947, 0.7092], ["La", 0.3019, 0.178, 0.8672], ["La", 0.0289, 0.8829, 0.6493], ["La", 0.5238, 0.0955, 0.8015], ["O", 0.5863, 0.33, 0.9058], ["O", 0.8289, 0.2826, 0.6783], ["O", 0.2112, 0.3398, 0.6188], ["O", 0.4316, 0.2605, 0.7213], ["O", 0.2206, 0.7565, 0.7301], ["O", 0.2117, 0.0861, 0.9131], ["La", 0.8134, 0.4844, 0.6511], ["O", 0.9021, 0.5787, 0.8666], ["O", 0.9471, 0.4038, 0.726], ["O", 0.6853, 0.8594, 0.9591], ["O", 0.4026, 0.4107, 0.9028], ["O", 0.4534, 0.9555, 0.6224], ["O", 0.2697, 0.4873, 0.6619], ["O", 0.4672, 0.88, 0.7707], ["La", 0.1226, 0.7743, 0.8488], ["O", 0.0606, 0.2301, 0.7642], ["La", 0.5436, 0.7669, 0.8073], ["O", 0.4965, 0.0444, 0.7037], ["La", 0.2263, 0.7629, 0.7802], ["O", 0.4921, 0.8251, 0.6724], ["O", 0.3363, 0.8213, 0.8251], ["O", 0.4772, 0.1317, 0.8491], ["O", 0.4507, 0.9612, 0.9606], ["La", 0.9705, 0.6367, 0.719], ["La", 0.6225, 0.0662, 0.6521], ["O", 0.3406, 0.1194, 0.768], ["La", 0.4938, 0.9298, 0.8659], ["O", 0.7018, 0.1133, 0.8822], ["La", 0.2697, 0.9985, 0.7201], ["O", 0.7025, 0.6717, 0.8149], ["O", 0.6409, 0.3223, 0.961], ["Be", 0.061, 0.9984, 0.8252], ["O", 0.3815, 0.4939, 0.7143], ["Be", 0.838, 0.9945, 0.6306], ["O", 0.9872, 0.0228, 0.6193], ["O", 0.1577, 0.6145, 0.878], ["O", 0.6835, 0.7655, 0.7063], ["Be", 0.399, 0.2653, 0.7525], ["O", 0.4949, 0.4883, 0.9627], ["O", 0.2801, 0.5649, 0.9262], ["Be", 0.9966, 0.5294, 0.8821], ["Be", 0.9362, 0.3057, 0.7015], ["Be", 0.2472, 0.0971, 0.794], ["O", 0.6534, 0.0029, 0.82], ["La", 0.6735, 0.2519, 0.7216], ["O", 0.0052, 0.6688, 0.8053], ["La", 0.7043, 0.3191, 0.865], ["O", 0.8255, 0.1363, 0.6223], ["O", 0.6764, 0.3441, 0.816], ["O", 0.1847, 0.2843, 0.9629], ["O", 0.8401, 0.966, 0.6638], ["O", 0.9071, 0.0712, 0.9102], ["Be", 0.181, 0.9401, 0.9037], ["O", 0.6882, 0.8684, 0.6205], ["La", 0.8082, 0.5086, 0.9336], ["La", 0.8814, 0.4359, 0.7913], ["O", 0.9485, 0.0319, 0.8163], ["O", 0.3515, 0.6392, 0.6186], ["La", 0.2563, 0.7551, 0.9273], ["O", 0.1376, 0.9824, 0.9754], ["La", 0.9083, 0.1258, 0.8612], ["O", 0.487, 0.839, 0.9115], ["O", 0.5719, 0.4569, 0.8601], ["O", 0.1546, 0.2972, 0.8613], ["La", 0.6721, 0.0491, 0.9323], ["O", 0.0559, 0.2695, 0.6973], ["O", 0.9154, 0.4042, 0.9016], ["O", 0.7252, 0.4823, 0.6978], ["O", 0.0722, 0.9657, 0.8562], ["O", 0.019, 0.5183, 0.9585], ["O", 0.2887, 0.9195, 0.8876], ["La", 0.3064, 0.3201, 0.683], ["O", 0.4844, 0.5027, 0.627], ["La", 0.8241, 0.0862, 0.7785], ["O", 0.1328, 0.9496, 0.8023], ["La", 0.5265, 0.4335, 0.8112], ["O", 0.0116, 0.491, 0.6258], ["La", 0.0558, 0.3431, 0.9326], ["O", 0.8502, 0.7007, 0.962], ["O", 0.1468, 0.5254, 0.7803], ["La", 0.2638, 0.7244, 0.6496], ["La", 0.5292, 0.6578, 0.9311], ["O", 0.8592, 0.1906, 0.9612], ["O", 0.9292, 0.2913, 0.8224], ["O", 0.6814, 0.6069, 0.9062], ["O", 0.8271, 0.6785, 0.6267], ["Be", 0.5576, 0.4489, 0.8933], ["La", 0.0263, 0.3034, 0.6458], ["O", 0.7995, 0.5669, 0.7581], ["La", 0.4026, 0.2686, 0.9407], ["O", 0.4416, 0.4046, 0.7663], ["La", 0.9704, 0.9343, 0.9375], ["O", 0.0572, 0.8068, 0.916], ["La", 0.6047, 0.551, 0.73], ["O", 0.1655, 0.836, 0.6224], ["O", 0.7041, 0.2162, 0.7687], ["O", 0.2856, 0.2109, 0.8164], ["O", 0.5656, 0.7457, 0.8597], ["O", 0.3694, 0.526, 0.8229], ["O", 0.7205, 0.846, 0.7689], ["La", 0.1705, 0.4324, 0.7385], ["O", 0.161, 0.0644, 0.6865], ["La", 0.8927, 0.7889, 0.7816], ["La", 0.1523, 0.3336, 0.8092], ["La", 0.5356, 0.8632, 0.7227], ["O", 0.659, 0.2925, 0.6258], ["O", 0.0137, 0.8648, 0.7353]]}, "structure_after_r2scan": {"lattice_angstrom": [[9.567, 5.524, 0.0], [-9.567, 5.524, 0.0], [0.0, 0.0, 48.021]], "sites_fractional": [["Ga", 0.003, 0.4985, 0.5869], ["Ga", 0.1646, 0.8324, 0.5842], ["Ga", 0.9963, 0.9994, 0.5816], ["Ga", 0.1711, 0.3319, 0.5819], ["Ga", 0.3366, 0.6633, 0.5816], ["Ga", 0.333, 0.1653, 0.5772], ["Ga", 0.4971, 0.4991, 0.5888], ["Ga", 0.6656, 0.8344, 0.5832], ["Ga", 0.4934, 0.9923, 0.585], ["Ga", 0.6644, 0.325, 0.5881], ["Ga", 0.8312, 0.6686, 0.5877], ["Ga", 0.8298, 0.1606, 0.5839], ["N", 0.1665, 0.6651, 0.5714], ["N", 0.3312, 0.9979, 0.57], ["N", 0.1663, 0.1634, 0.5691], ["N", 0.3378, 0.4971, 0.5693], ["N", 0.4996, 0.8327, 0.5697], ["N", 0.502, 0.3347, 0.5731], ["N", 0.6631, 0.6626, 0.5727], ["N", 0.8309, 0.9987, 0.5687], ["N", 0.6624, 0.1618, 0.5717], ["N", 0.8321, 0.4979, 0.574], ["N", 0.9966, 0.8303, 0.571], ["N", 0.9995, 0.3307, 0.5717], ["Ga", 0.1659, 0.6657, 0.5307], ["Ga", 0.3333, 0.9979, 0.5294], ["Ga", 0.1654, 0.1663, 0.5287], ["Ga", 0.3352, 0.5, 0.5298], ["Ga", 0.5006, 0.8338, 0.5299], ["Ga", 0.5031, 0.3368, 0.5308], ["Ga", 0.6662, 0.6657, 0.5315], ["Ga", 0.8323, 1.0, 0.5293], ["Ga", 0.666, 0.1662, 0.5311], ["Ga", 0.8335, 0.5002, 0.5322], ["Ga", 0.9987, 0.8318, 0.5306], ["Ga", 0.9993, 0.3334, 0.5308], ["N", 0.0, 0.5, 0.5169], ["N", 0.1667, 0.8333, 0.5169], ["N", 0.0, 0.0, 0.5169], ["N", 0.1667, 0.3333, 0.5169], ["N", 0.3333, 0.6667, 0.5169], ["N", 0.3333, 0.1667, 0.5169], ["N", 0.5, 0.5, 0.5169], ["N", 0.6667, 0.8333, 0.5169], ["N", 0.5, 0.0, 0.5169], ["N", 0.6667, 0.3333, 0.5169], ["N", 0.8333, 0.6667, 0.5169], ["N", 0.8333, 0.1667, 0.5169], ["Ga", 0.0, 0.5, 0.4761], ["Ga", 0.1667, 0.8333, 0.4761], ["Ga", 0.0, 0.0, 0.4761], ["Ga", 0.1667, 0.3333, 0.4761], ["Ga", 0.3333, 0.6667, 0.4761], ["Ga", 0.3333, 0.1667, 0.4761], ["Ga", 0.5, 0.5, 0.4761], ["Ga", 0.6667, 0.8333, 0.4761], ["Ga", 0.5, 0.0, 0.4761], ["Ga", 0.6667, 0.3333, 0.4761], ["Ga", 0.8333, 0.6667, 0.4761], ["Ga", 0.8333, 0.1667, 0.4761], ["N", 0.1667, 0.6667, 0.4628], ["N", 0.3333, 1.0, 0.4628], ["N", 0.1667, 0.1667, 0.4628], ["N", 0.3333, 0.5, 0.4628], ["N", 0.5, 0.8333, 0.4628], ["N", 0.5, 0.3333, 0.4628], ["N", 0.6667, 0.6667, 0.4628], ["N", 0.8333, 1.0, 0.4628], ["N", 0.6667, 0.1667, 0.4628], ["N", 0.8333, 0.5, 0.4628], ["N", 0.0, 0.8333, 0.4628], ["N", 1.0, 0.3333, 0.4628], ["Ga", 0.1667, 0.6667, 0.422], ["Ga", 0.3333, 1.0, 0.422], ["Ga", 0.1667, 0.1667, 0.422], ["Ga", 0.3333, 0.5, 0.422], ["Ga", 0.5, 0.8333, 0.422], ["Ga", 0.5, 0.3333, 0.422], ["Ga", 0.6667, 0.6667, 0.422], ["Ga", 0.8333, 1.0, 0.422], ["Ga", 0.6667, 0.1667, 0.422], ["Ga", 0.8333, 0.5, 0.422], ["Ga", 0.0, 0.8333, 0.422], ["Ga", 1.0, 0.3333, 0.422], ["N", 0.0, 0.5, 0.4087], ["N", 0.1667, 0.8333, 0.4087], ["N", 0.0, 0.0, 0.4087], ["N", 0.1667, 0.3333, 0.4087], ["N", 0.3333, 0.6667, 0.4087], ["N", 0.3333, 0.1667, 0.4087], ["N", 0.5, 0.5, 0.4087], ["N", 0.6667, 0.8333, 0.4087], ["N", 0.5, 0.0, 0.4087], ["N", 0.6667, 0.3333, 0.4087], ["N", 0.8333, 0.6667, 0.4087], ["N", 0.8333, 0.1667, 0.4087], ["Ga", 0.0, 0.5, 0.3679], ["Ga", 0.1667, 0.8333, 0.3679], ["Ga", 0.0, 0.0, 0.3679], ["Ga", 0.1667, 0.3333, 0.3679], ["Ga", 0.3333, 0.6667, 0.3679], ["Ga", 0.3333, 0.1667, 0.3679], ["Ga", 0.5, 0.5, 0.3679], ["Ga", 0.6667, 0.8333, 0.3679], ["Ga", 0.5, 0.0, 0.3679], ["Ga", 0.6667, 0.3333, 0.3679], ["Ga", 0.8333, 0.6667, 0.3679], ["Ga", 0.8333, 0.1667, 0.3679], ["N", 0.1667, 0.6667, 0.3546], ["N", 0.3333, 1.0, 0.3546], ["N", 0.1667, 0.1667, 0.3546], ["N", 0.3333, 0.5, 0.3546], ["N", 0.5, 0.8333, 0.3546], ["N", 0.5, 0.3333, 0.3546], ["N", 0.6667, 0.6667, 0.3546], ["N", 0.8333, 1.0, 0.3546], ["N", 0.6667, 0.1667, 0.3546], ["N", 0.8333, 0.5, 0.3546], ["N", 0.0, 0.8333, 0.3546], ["N", 1.0, 0.3333, 0.3546], ["H", 0.3333, 1.0, 0.3334], ["H", 0.1667, 0.1667, 0.3334], ["H", 0.3333, 0.5, 0.3334], ["H", 0.5, 0.8333, 0.3334], ["H", 0.6667, 0.6667, 0.3334], ["H", 0.6667, 0.1667, 0.3334], ["H", 0.8333, 0.5, 0.3334], ["H", 0.0, 0.8333, 0.3334], ["H", 1.0, 0.3333, 0.3334], ["Ga", 0.998, 0.5055, 0.9983], ["Ga", 0.1673, 0.8535, 0.0016], ["Ga", 0.0161, 0.003, 0.0045], ["Ga", 0.1715, 0.3329, 0.9987], ["Ga", 0.3338, 0.6693, 0.0029], ["Ga", 0.317, 0.1512, 0.0038], ["Ga", 0.5027, 0.502, 0.9996], ["Ga", 0.6753, 0.84, 0.9974], ["Ga", 0.4992, 0.9996, 0.9969], ["Ga", 0.6615, 0.3284, 0.9976], ["Ga", 0.8339, 0.6724, 0.9994], ["Ga", 0.8449, 0.1745, 0.9971], ["N", 0.1685, 0.6777, 0.011], ["N", 0.3414, 0.0008, 0.0155], ["N", 0.168, 0.1745, 0.0169], ["N", 0.3346, 0.5034, 0.0128], ["N", 0.5041, 0.835, 0.0119], ["N", 0.4917, 0.3267, 0.0122], ["N", 0.667, 0.6708, 0.013], ["N", 0.8438, 0.0054, 0.0118], ["N", 0.6706, 0.1646, 0.0112], ["N", 0.8286, 0.4999, 0.0122], ["N", 0.9969, 0.8298, 0.0164], ["N", 0.0076, 0.3426, 0.0122], ["Ga", 0.1659, 0.6677, 0.0536], ["Ga", 0.3354, 0.9999, 0.0552], ["Ga", 0.167, 0.1685, 0.0562], ["Ga", 0.3333, 0.4993, 0.0539], ["Ga", 0.5018, 0.8349, 0.0534], ["Ga", 0.4996, 0.3326, 0.0534], ["Ga", 0.6672, 0.6679, 0.0534], ["Ga", 0.834, 0.0011, 0.0533], ["Ga", 0.6673, 0.1664, 0.0524], ["Ga", 0.8322, 0.4998, 0.053], ["Ga", 0.9988, 0.8317, 0.0558], ["Ga", 0.0009, 0.3341, 0.053], ["N", 0.0, 0.5, 0.0674], ["N", 0.1667, 0.8333, 0.0674], ["N", 0.0, 0.0, 0.0674], ["N", 0.1667, 0.3333, 0.0674], ["N", 0.3333, 0.6667, 0.0674], ["N", 0.3333, 0.1667, 0.0674], ["N", 0.5, 0.5, 0.0674], ["N", 0.6667, 0.8333, 0.0674], ["N", 0.5, 0.0, 0.0674], ["N", 0.6667, 0.3333, 0.0674], ["N", 0.8333, 0.6667, 0.0674], ["N", 0.8333, 0.1667, 0.0674], ["Ga", 0.0, 0.5, 0.1082], ["Ga", 0.1667, 0.8333, 0.1082], ["Ga", 0.0, 0.0, 0.1082], ["Ga", 0.1667, 0.3333, 0.1082], ["Ga", 0.3333, 0.6667, 0.1082], ["Ga", 0.3333, 0.1667, 0.1082], ["Ga", 0.5, 0.5, 0.1082], ["Ga", 0.6667, 0.8333, 0.1082], ["Ga", 0.5, 0.0, 0.1082], ["Ga", 0.6667, 0.3333, 0.1082], ["Ga", 0.8333, 0.6667, 0.1082], ["Ga", 0.8333, 0.1667, 0.1082], ["N", 0.1667, 0.6667, 0.1215], ["N", 0.3333, 1.0, 0.1215], ["N", 0.1667, 0.1667, 0.1215], ["N", 0.3333, 0.5, 0.1215], ["N", 0.5, 0.8333, 0.1215], ["N", 0.5, 0.3333, 0.1215], ["N", 0.6667, 0.6667, 0.1215], ["N", 0.8333, 1.0, 0.1215], ["N", 0.6667, 0.1667, 0.1215], ["N", 0.8333, 0.5, 0.1215], ["N", 0.0, 0.8333, 0.1215], ["N", 1.0, 0.3333, 0.1215], ["Ga", 0.1667, 0.6667, 0.1623], ["Ga", 0.3333, 1.0, 0.1623], ["Ga", 0.1667, 0.1667, 0.1623], ["Ga", 0.3333, 0.5, 0.1623], ["Ga", 0.5, 0.8333, 0.1623], ["Ga", 0.5, 0.3333, 0.1623], ["Ga", 0.6667, 0.6667, 0.1623], ["Ga", 0.8333, 1.0, 0.1623], ["Ga", 0.6667, 0.1667, 0.1623], ["Ga", 0.8333, 0.5, 0.1623], ["Ga", 0.0, 0.8333, 0.1623], ["Ga", 1.0, 0.3333, 0.1623], ["N", 0.0, 0.5, 0.1756], ["N", 0.1667, 0.8333, 0.1756], ["N", 0.0, 0.0, 0.1756], ["N", 0.1667, 0.3333, 0.1756], ["N", 0.3333, 0.6667, 0.1756], ["N", 0.3333, 0.1667, 0.1756], ["N", 0.5, 0.5, 0.1756], ["N", 0.6667, 0.8333, 0.1756], ["N", 0.5, 0.0, 0.1756], ["N", 0.6667, 0.3333, 0.1756], ["N", 0.8333, 0.6667, 0.1756], ["N", 0.8333, 0.1667, 0.1756], ["Ga", 0.0, 0.5, 0.2163], ["Ga", 0.1667, 0.8333, 0.2163], ["Ga", 0.0, 0.0, 0.2163], ["Ga", 0.1667, 0.3333, 0.2163], ["Ga", 0.3333, 0.6667, 0.2163], ["Ga", 0.3333, 0.1667, 0.2163], ["Ga", 0.5, 0.5, 0.2163], ["Ga", 0.6667, 0.8333, 0.2163], ["Ga", 0.5, 0.0, 0.2163], ["Ga", 0.6667, 0.3333, 0.2163], ["Ga", 0.8333, 0.6667, 0.2163], ["Ga", 0.8333, 0.1667, 0.2163], ["N", 0.1667, 0.6667, 0.2297], ["N", 0.3333, 1.0, 0.2297], ["N", 0.1667, 0.1667, 0.2297], ["N", 0.3333, 0.5, 0.2297], ["N", 0.5, 0.8333, 0.2297], ["N", 0.5, 0.3333, 0.2297], ["N", 0.6667, 0.6667, 0.2297], ["N", 0.8333, 1.0, 0.2297], ["N", 0.6667, 0.1667, 0.2297], ["N", 0.8333, 0.5, 0.2297], ["N", 0.0, 0.8333, 0.2297], ["N", 1.0, 0.3333, 0.2297], ["H", 0.3333, 1.0, 0.2509], ["H", 0.1667, 0.1667, 0.2509], ["H", 0.3333, 0.5, 0.2509], ["H", 0.5, 0.8333, 0.2509], ["H", 0.6667, 0.6667, 0.2509], ["H", 0.6667, 0.1667, 0.2509], ["H", 0.8333, 0.5, 0.2509], ["H", 0.0, 0.8333, 0.2509], ["H", 1.0, 0.3333, 0.2509], ["Be", 0.3229, 0.4934, 0.6309], ["La", 0.6073, 0.7255, 0.658], ["La", 0.343, 0.5598, 0.8645], ["O", 0.045, 0.7011, 0.6735], ["La", 0.7751, 0.7375, 0.8649], ["O", 0.7747, 0.1004, 0.7229], ["La", 0.9138, 0.0029, 0.7099], ["La", 0.3214, 0.2037, 0.865], ["La", 0.034, 0.8939, 0.6502], ["La", 0.5435, 0.1204, 0.8007], ["O", 0.5619, 0.3372, 0.9033], ["O", 0.8256, 0.2909, 0.678], ["O", 0.21, 0.3403, 0.6188], ["O", 0.4486, 0.2822, 0.7206], ["O", 0.2519, 0.7923, 0.7292], ["O", 0.2099, 0.1055, 0.9108], ["La", 0.8263, 0.4948, 0.6513], ["O", 0.9174, 0.5998, 0.8655], ["O", 0.9536, 0.4096, 0.7256], ["O", 0.688, 0.8683, 0.9595], ["O", 0.4, 0.4484, 0.9029], ["O", 0.4565, 0.9638, 0.622], ["O", 0.2627, 0.4845, 0.6619], ["O", 0.5007, 0.9046, 0.7709], ["La", 0.1374, 0.7869, 0.8472], ["O", 0.0802, 0.2259, 0.7591], ["La", 0.583, 0.7997, 0.8072], ["O", 0.5085, 0.0695, 0.7011], ["La", 0.2584, 0.7619, 0.7791], ["O", 0.4888, 0.8345, 0.672], ["O", 0.3545, 0.8274, 0.8261], ["O", 0.4958, 0.155, 0.8481], ["O", 0.457, 0.9738, 0.96], ["La", 0.992, 0.6483, 0.7192], ["La", 0.6228, 0.0802, 0.6526], ["O", 0.3599, 0.1422, 0.7669], ["La", 0.5098, 0.9557, 0.8648], ["O", 0.7249, 0.1468, 0.8811], ["La", 0.2806, 0.0211, 0.7195], ["O", 0.7368, 0.7015, 0.8162], ["O", 0.6401, 0.3245, 0.9601], ["Be", 0.0734, 0.0083, 0.8253], ["O", 0.4134, 0.509, 0.7069], ["Be", 0.8387, 0.9963, 0.6307], ["O", 0.9872, 0.0228, 0.6188], ["O", 0.1687, 0.6254, 0.8806], ["O", 0.6831, 0.788, 0.7061], ["Be", 0.4122, 0.2877, 0.7516], ["O", 0.5103, 0.5039, 0.962], ["O", 0.2906, 0.6114, 0.9413], ["Be", 0.0065, 0.5542, 0.884], ["Be", 0.9159, 0.2848, 0.7038], ["Be", 0.2692, 0.1169, 0.7934], ["O", 0.6811, 0.0343, 0.8214], ["La", 0.6803, 0.2795, 0.721], ["O", 0.0409, 0.6851, 0.8019], ["La", 0.7117, 0.3469, 0.8657], ["O", 0.8263, 0.1384, 0.6224], ["O", 0.7021, 0.3688, 0.8162], ["O", 0.192, 0.3009, 0.962], ["O", 0.8481, 0.9709, 0.6635], ["O", 0.8552, 0.9935, 0.9031], ["Be", 0.176, 0.9606, 0.8988], ["O", 0.6903, 0.8685, 0.6206], ["La", 0.8004, 0.5187, 0.9349], ["La", 0.9005, 0.4523, 0.7881], ["O", 0.9565, 0.0334, 0.815], ["O", 0.3522, 0.6412, 0.6188], ["La", 0.2783, 0.8063, 0.9279], ["O", 0.1658, 0.0043, 0.9764], ["La", 0.9136, 0.1425, 0.8538], ["O", 0.4924, 0.8552, 0.9099], ["O", 0.5607, 0.4742, 0.8588], ["O", 0.1675, 0.3182, 0.8553], ["La", 0.6945, 0.0583, 0.9292], ["O", 0.04, 0.2578, 0.6969], ["O", 0.9194, 0.4327, 0.9042], ["O", 0.7402, 0.51, 0.6971], ["O", 0.0852, 0.9766, 0.856], ["O", 0.9993, 0.5201, 0.9605], ["O", 0.2967, 0.9452, 0.8855], ["La", 0.3579, 0.3385, 0.6756], ["O", 0.4786, 0.4979, 0.6285], ["La", 0.845, 0.111, 0.7751], ["O", 0.1544, 0.9713, 0.8027], ["La", 0.5581, 0.465, 0.8095], ["O", 0.0155, 0.4929, 0.6256], ["La", 0.0819, 0.4014, 0.9346], ["O", 0.8631, 0.7175, 0.9626], ["O", 0.167, 0.5274, 0.7728], ["La", 0.2629, 0.7307, 0.6495], ["La", 0.5284, 0.6739, 0.9314], ["O", 0.8778, 0.1932, 0.9593], ["O", 0.9535, 0.2965, 0.8135], ["O", 0.6825, 0.6169, 0.9055], ["O", 0.8332, 0.6826, 0.6264], ["Be", 0.5514, 0.4708, 0.8923], ["La", 0.0278, 0.3004, 0.6484], ["O", 0.8132, 0.5815, 0.7579], ["La", 0.3955, 0.2836, 0.9392], ["O", 0.4448, 0.4263, 0.7651], ["La", 0.9715, 0.9452, 0.9359], ["O", 0.059, 0.827, 0.9129], ["La", 0.6218, 0.5796, 0.7299], ["O", 0.1663, 0.8439, 0.622], ["O", 0.713, 0.2349, 0.7674], ["O", 0.3176, 0.2358, 0.8149], ["O", 0.5825, 0.7711, 0.858], ["O", 0.3938, 0.5582, 0.8181], ["O", 0.755, 0.8699, 0.7657], ["La", 0.1848, 0.4241, 0.7312], ["O", 0.1947, 0.0913, 0.6818], ["La", 0.9201, 0.8107, 0.7807], ["La", 0.1855, 0.3531, 0.8029], ["La", 0.5416, 0.8905, 0.7214], ["O", 0.6568, 0.3013, 0.6262], ["O", 0.0233, 0.8746, 0.7316]]}, "definitions": "The barrier for holes is the channel's valence edge less the insulator's, and that for electrons is the insulator's conduction edge less the channel's. By our own rule, the glass's valence edge passes over one filled level for every 20 anions, which in oxides usually puts it 0.2 to 0.7 eV under the highest, and with nitrogen can put it further. Its conduction edge passes over up to as many empty levels that are spread over fewer than ten atoms.", "run_times": ["r²SCAN and HSE06 on the channel's crystal (4 atoms): 11 s on 16 vCPUs (Intel Xeon).", "melt, quench and vibrations of the glass with PET-MAD, 6 runs (96 atoms): 1,559 to 2,398 s each on 4 vCPUs (AMD EPYC).", "r²SCAN relaxation of the glass in the DFT code, 6 runs (96 atoms): 263 to 1,312 s each on 16 vCPUs (Intel Xeon).", "levels of the glass in the DFT code, once with HSE06 and twice with dielectric-dependent PBE0, 6 runs (96 atoms): 370 to 572 s each on 16 vCPUs (Intel Xeon).", "melt and quench of the insulator on the channel with PET-MAD, 10 runs (285 atoms): 829 to 1,765 s each on 16 vCPUs (AMD EPYC, Intel Xeon).", "r²SCAN relaxation of the stack in the DFT code, 10 runs (375 atoms): 429 to 1,520 s each on 16 vCPUs (Intel Xeon)."]}